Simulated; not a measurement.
{"formula": "HfNbMnFe", "space_group": "P4mm", "property": "electric field gradients and quadrupole couplings", "method": {"name": "r²SCAN", "program": "dft", "known_error": "In our tests on 74 crystals, none a known magnet or with a U, 83 quadrupole couplings lay typically 10% from the measured ones, but small ones can be far off, and in four salts with nearly degenerate d orbitals Fe's Mössbauer splittings were mostly 1.6 to 3 times too large."}, "notes": ["The gradients are for atoms at rest. Vzz is the tensor's principal value of largest size. A coupling is the size of eQVzz/h, for the isotope's tabulated quadrupole moment Q (Stone, IAEA, INDC(NDS)-0833, 2021).", "Spin–orbit coupling is left out, which can move the gradients at and beside Hf. In our tests it moved some heavy elements' by next to nothing, and Bi's in Bi₂Se₃ by over half.", "The gradients are those of the magnetic state, whose order, uneven filling of the orbitals or slight distortion can give a site a gradient or an asymmetry that the structure's symmetry forbids. Where it makes a site's atoms differ, the largest is given. An NQR line leaves out the hyperfine field of that order, which would split it.", "The remaining notes are on the crystal's structure and ground state.", "r²SCAN puts the magnetic metals Cr, Fe and Co too low in energy beside many of their compounds, so one that has been made can seem unstable, most of all where that element is among its competing phases.", "r²SCAN can give a metal moments that are too large, or that the real one lacks, and can choose the wrong order."], "caution": "Some of these results are doubtful; see the notes after them.", "structure": {"cell": {"a": 3.101, "c": 6.18}, "sites": [["Hf", "1a", 0, 0, 0], ["Nb", "1a", 0, 0, 0.4971], ["Mn", "1b", 0.5, 0.5, 0.2625], ["Fe", "1b", 0.5, 0.5, 0.7392]], "relaxed_in": "r²SCAN", "starting_structure": "a calculated one from the Alexandria database"}, "values": {"sites": {"Hf": {"Vzz_1e21_V_per_m2": -1.88, "asymmetry": 0.0, "isotope": "177Hf", "quadrupole_coupling_size_MHz": 153, "highest_NQR_line_MHz": 32.8}, "Nb": {"Vzz_1e21_V_per_m2": 1.3, "asymmetry": 0.0, "Vzz_axis": "along c", "isotope": "93Nb", "quadrupole_coupling_size_MHz": 10.1, "highest_NQR_line_MHz": 1.68}, "Mn": {"Vzz_1e21_V_per_m2": 0.81, "asymmetry": 0.0, "isotope": "55Mn", "quadrupole_coupling_size_MHz": 6.47, "highest_NQR_line_MHz": 1.94}, "Fe": {"Vzz_1e21_V_per_m2": -0.64, "asymmetry": 0.0}}}, "ground_state": {"method": "r²SCAN", "program": "dft", "energy_above_hull_meV_per_atom": 144, "magnetic_order": "antiferromagnetic"}, "notes_on_the_results": {"notes": ["By Löwdin's projections, Nb's d orbitals hold 4.36 electrons, and dxy + dx²−y² − (dxz + dyz)/2 − dz² is +0.02, with z along the axis of Vzz. These counts move charge from anions to cations, so they compare only between sites with like neighbours, and to about 0.03 electron. A positive imbalance makes Vzz more positive, but uneven p orbitals, which aren't counted, often outweigh it.", "At Hf, Mn and Fe, a coarser mesh of k-points may change the gradient by up to a quarter, or by 0.04 × 10²¹ V/m² where it is small."]}, "run_times": {"this_property": ["r²SCAN single point with electric field gradients, 2 runs (8 atoms, spin-polarised): 3.1 min (1,600 k-points) and 3.2 min (3,380 k-points) on 16 vCPUs.", "r²SCAN single point (8 atoms, 1,800 k-points, spin-polarised): 4.3 min on 16 vCPUs (Intel Xeon).", "Together these used 2.8 vCPU-hours."]}}